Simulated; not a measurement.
{"formula": "Rb3Bi2Br9", "space_group": "P2_1/c", "property": "spin–orbit splittings at the band edges", "method": {"name": "r²SCAN with spin–orbit coupling", "program": "dft", "known_error": "In our tests on 11 semiconductors with no atom heavier than tellurium, r²SCAN's split-off energies were typically 5% under the measured ones (in Carrier and Wei, arXiv:cond-mat/0403409), while its gaps are usually too narrow, and its spin splittings have had only one test against measurement (Sakano et al., arXiv:1205.3005)."}, "notes": ["The bands, and so the gap, were made self-consistent with spin–orbit coupling, with no atom moved.", "The crystal has an inversion, which with time reversal keeps every level twofold, so no band's spins are split.", "Coordinates of k are in the reciprocal axes of the conventional cell.", "The remaining notes are on the crystal's structure and ground state.", "Without spin–orbit coupling, the gap in r²SCAN+rVV10 of a compound of Pb, Bi or Po can be far wider than the real one, as it is in PbTe and Bi₂Te₃.", "With spin–orbit coupling a gap in r²SCAN+rVV10 is usually too narrow, so it needn't be nearer the real one than the gap without."], "caution": "The crystal's structure or ground state is in some doubt; see the notes after the results.", "values": {"r²SCAN_gap_without_the_coupling_eV": 3.17, "r²SCAN_gap_with_the_coupling_eV": 2.24, "valence_top_at": "near k = (0, 0, 0.17)", "conduction_bottom_at": "Γ", "valence_spin_splitting_meV": 0, "valence_spin_splitting_coefficient_α_eV_Å": 0, "conduction_spin_splitting_meV": 0, "conduction_spin_splitting_coefficient_α_eV_Å": 0}, "measured": ["Measured on Rb3Bi2Br9 (orthorhombic, Pnma): band gap 2.62 eV."], "structure": {"cell": {"a": 18.994, "b": 8.114, "c": 13.263, "beta": 91.36}, "sites": [["Rb", "4e", 0.0642, 0.0903, 0.31], ["Rb", "4e", 0.2607, 0.564, 0.4886], ["Rb", "4e", 0.4204, 0.078, 0.6537], ["Bi", "4e", 0.1583, 0.5142, 0.1565], ["Bi", "4e", 0.34, 0.0036, 0.323], ["Br", "4e", 0.0512, 0.1829, 0.5821], ["Br", "4e", 0.0928, 0.6915, 0.6172], ["Br", "4e", 0.1052, -0.0016, 0.8474], ["Br", "4e", 0.2112, 0.5281, 0.9465], ["Br", "4e", 0.2475, 0.2065, 0.185], ["Br", "4e", 0.2898, 0.6903, 0.2237], ["Br", "4e", 0.3899, 0.2146, 0.9149], ["Br", "4e", 0.4166, 0.6958, 0.9535], ["Br", "4e", 0.4415, 0.0031, 0.1794]], "relaxed_in": "r²SCAN+rVV10", "starting_structure": "a calculated one from the Materials Project"}, "ground_state": {"method": "r²SCAN+rVV10", "program": "dft", "energy_above_hull_meV_per_atom": 0, "magnetic_order": "none"}, "notes_on_the_results": {"notes": ["Without the coupling, neither edge is a threefold level that lies clear of the other bands, so no split-off energy is given.", "The remaining notes are on the crystal's structure and ground state.", "Learned potentials relaxed some other structures of this formula and put them higher, and DFT didn't calculate them, so one may still be lower.", "The ground state's band edges weren't searched for again with spin–orbit coupling, so its gap with that may be too wide."]}, "run_times": {"this_property": ["r²SCAN single point, 2 runs (56 atoms): 12 s (6 k-points) and 63 s (24 k-points) on 16 vCPUs.", "r²SCAN single point with band energies, 2 runs (56 atoms, 6 k-points): 17 s (bands at 11 k-points) and 45 s (bands at 27 k-points) on 16 vCPUs (AMD EPYC).", "r²SCAN+SOC single point with band energies (56 atoms, 6 k-points, with a search for the band edges over many further k-points): 2.8 min on 16 vCPUs (Intel Xeon).", "Together these used 81 vCPU-minutes."]}}